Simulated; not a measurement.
{"formula": "FeTaO4", "space_group": "C2/m", "property": "infrared spectrum", "method": {"name": "r²SCAN+U (U = 2.5 eV on Fe), from the harmonic vibrations at Γ and the Born charges, with those charges from Berry phases, and with the electronic permittivity in HSE06", "program": "dft", "known_error": "In our tests of r²SCAN on 200 measured infrared and Raman lines of 41 crystals, half of the frequencies were within 1.6% and nine in ten within 7%, soft ones worst, but no intensity was compared with a measurement; none of those tests was on a magnet."}, "notes": ["In our tests HSE06's electronic permittivity was 5% below the measured one in MnO, and 7 to 25% below PBEsol+U's in four oxides.", "By symmetry, the optical modes are 12Ag + 6Bg, seen in Raman spectra alone; and 5Au + 10Bu, seen in infrared spectra alone.", "Only a few kinds of bond are examined in naming a mode's motion, so it may also stretch others.", "The magnetic order has less symmetry than the atoms, and the modes are averaged over its domains, so any splitting that it causes is left out.", "The lines are at their harmonic, transverse frequencies. Stability away from Γ wasn't calculated. Intensities are areas, averaged over directions and for a mole of the formula as it's written. A relative one has the largest as 100, and is null where symmetry forbids the line. Brackets give the direction of the field that is absorbed. Only the main shares of the kinetic energy are given.", "The values leave out spin–orbit coupling.", "The remaining notes are on the crystal's structure and ground state.", "In our tests on oxides, the gap in r²SCAN with a U missed measured ones by 0.5 eV on average, and was about as often too wide as too narrow.", "r²SCAN+U can choose the wrong magnetic order, or give one to a crystal that really has none."], "values": {"infrared_active_lines": 15, "strongest_line_cm-1": 466, "its_intensity_km_per_mol": 1721, "total_intensity_km_per_mol": 8243, "highest_polar_longitudinal_frequency_cm-1": 1013, "lines": [{"frequency_cm-1": 79, "symmetry": "Bg", "relative_intensity": null, "raman_active": true, "kinetic_energy": "Ta 91%"}, {"frequency_cm-1": 106, "symmetry": "Ag", "relative_intensity": null, "raman_active": true, "kinetic_energy": "Ta 77%"}, {"frequency_cm-1": 139, "symmetry": "Ag", "relative_intensity": null, "raman_active": true, "kinetic_energy": "Ta 61%, Fe 28%"}, {"frequency_cm-1": 149, "symmetry": "Au (∥ b)", "relative_intensity": 3, "raman_active": false, "kinetic_energy": "Fe 58%, Ta 33%"}, {"frequency_cm-1": 175, "symmetry": "Ag", "relative_intensity": null, "raman_active": true, "kinetic_energy": "O 80%, Fe 17%"}, {"frequency_cm-1": 186, "symmetry": "Bg", "relative_intensity": null, "raman_active": true, "kinetic_energy": "Fe 70%, O 26%"}, {"frequency_cm-1": 207, "symmetry": "Bu (⊥ b)", "relative_intensity": 7, "raman_active": false, "kinetic_energy": "O 67%, Fe 21%"}, {"frequency_cm-1": 231, "symmetry": "Bg", "relative_intensity": null, "raman_active": true, "kinetic_energy": "O 79%, Fe 20%"}, {"frequency_cm-1": 240, "symmetry": "Au (∥ b)", "relative_intensity": 24, "raman_active": false, "kinetic_energy": "O 87%"}, {"frequency_cm-1": 250, "symmetry": "Bu (⊥ b)", "relative_intensity": 21, "raman_active": false, "kinetic_energy": "O 79%, Fe 21%"}, {"frequency_cm-1": 251, "symmetry": "Bg", "relative_intensity": null, "raman_active": true, "kinetic_energy": "O 97%"}, {"frequency_cm-1": 267, "symmetry": "Au (∥ b)", "relative_intensity": 14, "raman_active": false, "kinetic_energy": "O 94%"}, {"frequency_cm-1": 269, "symmetry": "Ag", "relative_intensity": null, "raman_active": true, "kinetic_energy": "Fe 50%, O 38%"}, {"frequency_cm-1": 271, "symmetry": "Bu (⊥ b)", "relative_intensity": 3, "raman_active": false, "kinetic_energy": "O 43%, Fe 42%, Ta 15%"}, {"frequency_cm-1": 298, "symmetry": "Bu (⊥ b)", "relative_intensity": 27, "raman_active": false, "kinetic_energy": "Fe 55%, O 37%", "motion": "stretches Fe–O"}, {"frequency_cm-1": 306, "symmetry": "Ag", "relative_intensity": null, "raman_active": true, "kinetic_energy": "Fe 57%, O 33%", "motion": "stretches Fe–O"}, {"frequency_cm-1": 321, "symmetry": "Ag", "relative_intensity": null, "raman_active": true, "kinetic_energy": "O 72%, Fe 16%"}, {"frequency_cm-1": 329, "symmetry": "Bu (⊥ b)", "relative_intensity": 41, "raman_active": false, "kinetic_energy": "O 73%, Ta 23%"}, {"frequency_cm-1": 355, "symmetry": "Bu (⊥ b)", "relative_intensity": 25, "raman_active": false, "kinetic_energy": "O 87%"}, {"frequency_cm-1": 384, "symmetry": "Ag", "relative_intensity": null, "raman_active": true, "kinetic_energy": "O 96%"}, {"frequency_cm-1": 395, "symmetry": "Ag", "relative_intensity": null, "raman_active": true, "kinetic_energy": "O 75%"}, {"frequency_cm-1": 400, "symmetry": "Bu (⊥ b)", "relative_intensity": 40, "raman_active": false, "kinetic_energy": "O 81%", "motion": "stretches Fe–O"}, {"frequency_cm-1": 466, "symmetry": "Au (∥ b)", "relative_intensity": 100, "raman_active": false, "kinetic_energy": "O 90%", "motion": "stretches Fe–O"}, {"frequency_cm-1": 472, "symmetry": "Ag", "relative_intensity": null, "raman_active": true, "kinetic_energy": "O 97%"}, {"frequency_cm-1": 482, "symmetry": "Bu (⊥ b)", "relative_intensity": 21, "raman_active": false, "kinetic_energy": "O 96%", "motion": "stretches Ta–O"}, {"frequency_cm-1": 492, "symmetry": "Ag", "relative_intensity": null, "raman_active": true, "kinetic_energy": "O 92%", "motion": "stretches Ta–O"}, {"frequency_cm-1": 509, "symmetry": "Bg", "relative_intensity": null, "raman_active": true, "kinetic_energy": "O 94%", "motion": "stretches Fe–O and Ta–O"}, {"frequency_cm-1": 646, "symmetry": "Au (∥ b)", "relative_intensity": 32, "raman_active": false, "kinetic_energy": "O 98%", "motion": "stretches Ta–O"}, {"frequency_cm-1": 665, "symmetry": "Bg", "relative_intensity": null, "raman_active": true, "kinetic_energy": "O 99%", "motion": "stretches Ta–O and Fe–O"}, {"frequency_cm-1": 727, "symmetry": "Ag", "relative_intensity": null, "raman_active": true, "kinetic_energy": "O 96%", "motion": "stretches Ta–O and Fe–O"}, {"frequency_cm-1": 747, "symmetry": "Bu (⊥ b)", "relative_intensity": 55, "raman_active": false, "kinetic_energy": "O 97%", "motion": "stretches Ta–O and Fe–O"}, {"frequency_cm-1": 881, "symmetry": "Ag", "relative_intensity": null, "raman_active": true, "kinetic_energy": "O 97%", "motion": "stretches Ta–O and Fe–O"}, {"frequency_cm-1": 889, "symmetry": "Bu (⊥ b)", "relative_intensity": 66, "raman_active": false, "kinetic_energy": "O 97%", "motion": "stretches Ta–O and Fe–O"}]}, "structure": {"cell": {"a": 12.554, "b": 3.843, "c": 6.672, "beta": 107.52}, "sites": [["Fe", "4i", 0.197, 0, 0.3061], ["Ta", "4i", 0.1042, 0, 0.7234], ["O", "4i", 0.0545, 0, 0.3687], ["O", "4i", 0.1372, 0, 0.008], ["O", "4i", 0.2563, 0, 0.6485], ["O", "4i", 0.3663, 0, 0.3]], "relaxed_in": "r²SCAN+U (U = 2.5 eV on Fe)", "starting_structure": "a calculated one from the Alexandria database"}, "ground_state": {"method": "r²SCAN+U", "program": "dft", "energy_above_hull_meV_per_atom": 9, "magnetic_order": "antiferromagnetic"}, "notes_on_the_results": {"notes": ["The Born charges, as means over directions and each element's atoms, are 4.08 for Fe, 6.29 for Ta and −2.59 for O. A line's dipole needn't follow from the mean Born charges, since their principal values run from −5.33 to −0.91 for O.", "The remaining notes are on the crystal's structure and ground state.", "The crystal lies 9 meV per atom above another structure of this formula, one from the Materials Project in space group P2/c."]}, "run_times": {"this_property": ["r²SCAN+U finite-difference Γ-point phonons with their ground state (24 atoms, 48 k-points, spin-polarised): 4.5 min on 16 vCPUs (AMD EPYC).", "r²SCAN+U single point with Berry-phase polarisation, 37 runs (24 atoms, 100 k-points, spin-polarised): 12 to 77 s each on 16 vCPUs, summing to 23 min.", "HSE06 single point (24 atoms, 18 k-points, spin-polarised): 30 s on 16 vCPUs (AMD EPYC).", "HSE06 DFPT permittivity and Born charges with their ground state (24 atoms, 18 k-points, further k-points of its own for the field's response, spin-polarised): 5.5 min on 32 vCPUs (Intel Xeon).", "Together these used 10 vCPU-hours."]}}